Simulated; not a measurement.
{"formula": "MnV4O12", "space_group": "P1", "property": "magnetic ground state among collinear orders", "method": {"name": "r²SCAN+U (U = 1.7 eV on Mn and 1 eV on V)", "program": "dft", "known_error": "On oxides and halides with a U in our tests, it told rightly whether a magnet has a net moment or is an antiferromagnet in 158 of 184, missed measured ordered moments by 0.3 μB on average, and gave an order to 10 of 11 that really have none. Its competing phases and elements may have used any of our builds. Put on one zero, their energies agreed within 0.13 meV per atom in nine of ten, but about one magnetic run in fifty ended in another state."}, "notes": ["The moments are spins alone, and a site's is that within a sphere whose radius is about 0.4 of its atom's shortest bond.", "In our tests on oxides, the gap in r²SCAN with a U missed measured ones by 0.5 eV on average, and was about as often too wide as too narrow."], "caution": "Some of these results are doubtful; see the notes after them.", "values": {"magnetic_order": "antiferromagnetic", "kind_of_order_is_decided_in_this_method": true, "net_moment_μB_per_formula_unit": 0.0, "site_moments_μB": {"Mn": [2.51, -2.51]}, "list_of_orders": [{"order": "the ground state's order (spins opposed in all of the Mn–Mn pairs at 4.84 Å, all at 5.24 Å and none at 7.33 Å)", "energy_meV_per_magnetic_atom": -0.9}, {"order": "spins opposed in all of the Mn–Mn pairs at 4.84 Å, all at 5.24 Å and all at 7.33 Å", "energy_meV_per_magnetic_atom": -0.9}, {"order": "spins opposed in none of the Mn–Mn pairs at 4.84 Å, all at 5.24 Å and none at 7.33 Å", "energy_meV_per_magnetic_atom": -0.5}, {"order": "spins opposed in none of the Mn–Mn pairs at 4.84 Å, all at 5.24 Å and all at 7.33 Å", "energy_meV_per_magnetic_atom": -0.5}, {"order": "parallel spins", "energy_meV_per_magnetic_atom": 0}]}, "structure": {"cell": {"a": 4.842, "b": 5.239, "c": 7.332, "alpha": 83.16, "beta": 88.87, "gamma": 88.87}, "sites": [["Mn", "1a", -0.001, -0.0025, -0.0002], ["V", "1a", 0.0126, 0.5984, 0.7774], ["V", "1a", 0.4712, 0.1007, 0.2851], ["V", "1a", 0.5162, 0.1284, 0.7699], ["V", "1a", 0.9764, 0.5876, 0.3072], ["O", "1a", 0.1133, 0.668, 0.0685], ["O", "1a", 0.1977, 0.9552, 0.7758], ["O", "1a", 0.1917, 0.3388, 0.3641], ["O", "1a", 0.3208, 0.8429, 0.3743], ["O", "1a", 0.3211, 0.4533, 0.7516], ["O", "1a", 0.3329, 0.1415, 0.0663], ["O", "1a", 0.6151, 0.1279, 0.5606], ["O", "1a", 0.6902, 0.4506, 0.2637], ["O", "1a", 0.7176, 0.8518, 0.8786], ["O", "1a", 0.8133, 0.9684, 0.2267], ["O", "1a", 0.8273, 0.3141, 0.8771], ["O", "1a", 0.8903, 0.6463, 0.5668]], "relaxed_in": "r²SCAN+U (U = 1.7 eV on Mn and 1 eV on V)", "starting_structure": "a calculated one from the Materials Project"}, "ground_state": {"method": "r²SCAN+U", "program": "dft", "energy_above_hull_meV_per_atom": 70}, "notes_on_the_results": {"notes": ["By their coarse meshes of k-points, the list's energies can be several meV off.", "The lowest orders that were compared lie within 1 meV per magnetic atom of each other, so in this method the crystal would order only below about 10 K, if at all, unless other pairs of spins couple more strongly.", "Spins are opposed in all of the Mn–Mn pairs at 4.84 Å and in all at 5.24 Å. The spins form alternating (110) layers, 3.6 Å apart.", "This is the lowest state found from nine collinear starts. The list's distances and energies, per Mn, are from rougher runs with fewer k-points, on the structure relaxed from parallel spins. With the full k-points, and relaxed only where that promised a gain, this state lies 0.9 meV per Mn below parallel spins. Relaxing this order promised next to no gain, so its structure is the one to which the parallel start relaxed. The list leaves out further states, from −0.2 up."]}}